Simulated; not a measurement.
{"formula": "Hf3N4", "space_group": "I-43d", "property": "Seebeck coefficient against doping and temperature", "of": {"carriers": "electrons"}, "method": {"name": "Boltzmann equation at a constant relaxation time, on HSE06's bands with spin–orbit coupling, as our own script fitted them to its levels and r²SCAN's", "program": "The DFT code and BoltzTraP2 26.3.1"}, "notes": ["BoltzTraP2 interpolated the bands from 42 k-points that symmetry leaves distinct, and misses further points near the edges by about 1 meV.", "Each mass is that of one parabolic band with as many electrons and the same conductivity or Seebeck coefficient.", "While one sign of carrier conducts, the coefficient depends on how the relaxation time changes with energy, and not on its length. The second set of values has scattering in proportion to the density of states, which in doped crystals missed measurements by more, nearly always falling short, and sometimes had the wrong sign.", "The highest power factor is sought among the dopings of 10¹⁷ to 10²¹ per cm³ that give the coefficient the carriers' own sign, and leave the Fermi level within 0.5 eV of the gap.", "Doping only moves the Fermi level in the static crystal's bands, which is crude at 10²¹ per cm³. Phonon drag and polarons are left out, and whether the crystal can be so doped or so heated isn't calculated.", "The remaining notes are on the crystal's structure and ground state.", "The measured crystal that matches it was made under high pressure, and may be only metastable at normal pressure.", "A real form can lie above another if it is made at high pressure or temperature. DFT can also misrank two forms, as r²SCAN puts rutile above anatase, and hcp Co above bcc.", "The gap in r²SCAN is typically 20 to 30% too narrow, by our tests.", "With spin–orbit coupling a gap in r²SCAN is usually too narrow, so it needn't be nearer the real one than the gap without."], "caution": "Some of these results are doubtful; see the notes after them.", "values": {"net_doping_per_cm3": [1e+18, 1e+19, 1e+20, 1e+21], "seebeck_coefficient_microvolt_per_K": {"300 K": [-434, -240, -83, -21], "600 K": [-523, -326, -146, -42], "900 K": [-576, -379, -192, -62]}, "seebeck_coefficient_with_scattering_by_density_of_states_microvolt_per_K": {"300 K": [-388, -197, -54, -7], "600 K": [-473, -277, -103, -14], "900 K": [-523, -326, -142, -22]}, "conductivity_over_relaxation_time_1e18_per_ohm_m_s": {"300 K": [0.068, 0.69, 6.7, 52], "600 K": [0.067, 0.67, 6.5, 51], "900 K": [0.064, 0.64, 6.2, 50]}, "undoped_seebeck_coefficient_microvolt_per_K": {"900 K": -376}, "undoped_seebeck_coefficient_with_scattering_by_density_of_states_microvolt_per_K": {"900 K": -758}, "undoped_conductivity_over_relaxation_time_1e18_per_ohm_m_s": {"900 K": 7.9e-05}, "undoped_carriers_of_each_sign_per_cm3": {"900 K": 830000000000000.0}, "fermi_level_above_the_conduction_band_bottom_eV": {"300 K": [-0.07, 0.0, 0.12, 0.5], "600 K": [-0.19, -0.06, 0.1, 0.49], "900 K": [-0.33, -0.15, 0.06, 0.48]}, "conductivity_mass_in_electron_masses": {"300 K": [0.41, 0.41, 0.42, 0.55], "600 K": [0.42, 0.42, 0.43, 0.55], "900 K": [0.44, 0.44, 0.45, 0.56]}, "seebeck_mass_in_electron_masses": {"300 K": [0.63, 0.62, 0.63, 0.7], "600 K": [0.63, 0.63, 0.63, 0.7], "900 K": [0.63, 0.64, 0.64, 0.71]}, "highest_power_factor_over_relaxation_time_1e10_W_per_m_K2_s": {"300 K": 5.1, "600 K": 14, "900 K": 25}, "doping_at_that_power_factor_per_cm3": {"300 K": 4e+19, "600 K": 1e+20, "900 K": 2e+20}, "seebeck_coefficient_at_that_power_factor_microvolt_per_K": {"300 K": -134, "600 K": -136, "900 K": -138}, "gap_of_these_bands_eV": 1.83}, "structure": {"cell": {"a": 6.708}, "sites": [["Hf", "12a", 0.375, 0, 0.25], ["N", "16c", 0.0649, 0.0649, 0.0649]], "relaxed_in": "r²SCAN", "starting_structure": "a measured one from the Crystallography Open Database"}, "ground_state": {"method": "r²SCAN", "program": "dft", "energy_above_hull_meV_per_atom": 87, "magnetic_order": "none"}, "notes_on_the_results": {"notes": ["The bands are r²SCAN's, corrected by a fit to HSE06's own levels at 34 k-points. Near the edges the fit misses a point that is left out of it by about 1 meV, on average.", "The bands have a gap of 1.83 eV, against a gap of 1.25 eV in r²SCAN with spin–orbit coupling.", "Within 0.3 eV of their bottom, the conduction bands have minima at Γ (one valley, shared by 2 bands).", "The undoped values hang on the gap, and the coefficient above all on the assumption that electrons and holes have the same relaxation time. At 900 K they hold only for a perfect crystal, since a real one's defects can outnumber so few carriers. At 900 K the coefficient can be tens of μV/K off, since the sums count no state over 18 kT from the Fermi level. At 300 and 600 K the gap is too wide for the sums to give them.", "The remaining notes are on the crystal's structure and ground state.", "The crystal lies 87 meV per atom above another structure of this formula, one from OQMD in space group C2/m."], "on_the_method": {"known_error": "In our only tests with gaps over 1 eV in r²SCAN, on three oxides and TiCoSb, whose gaps reach 2.2 eV, it fell short of all 14 measured coefficients, typically by a third."}}, "run_times": {"this_property": ["r²SCAN+SOC single point with band energies, 2 runs (14 atoms, 4×4×4 k-mesh): 14 s (bands at 20 k-points) and 25 s (bands at 31 k-points) on 16 vCPUs (AMD EPYC).", "r²SCAN+SOC single point with band energies, 2 runs (14 atoms, 4×4×4 k-mesh): 26 s (bands at 4 k-points) and 32 s (bands at 11 k-points) on 4 vCPUs (AMD EPYC).", "Gaussian-process model of a hybrid's correction to the bands, 3 runs: 1 to 2 s each on 4 vCPUs, summing to 4 s.", "HSE06+SOC single point with band energies, 3 runs (14 atoms, 3×3×3 k-mesh, light settings): from 2.7 min (bands at 9 k-points) to 4.0 min (bands at 12 k-points) on 16 vCPUs (AMD EPYC), summing to 9.8 min.", "BoltzTraP2, band interpolation and Boltzmann transport (14 atoms, 18 bands, 42 irreducible k-points): 6 s on 4 vCPUs (Intel Xeon).", "BoltzTraP2, band interpolation and search for valleys (14 atoms, 18 bands, 42 irreducible k-points): 3 s on 4 vCPUs (Intel Xeon).", "Together these used 2.9 vCPU-hours."]}}